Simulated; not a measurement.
{"formula": "Ag4(SO4)Te", "space_group": "P2_13", "property": "spin–orbit splittings at the band edges", "method": {"name": "r²SCAN with spin–orbit coupling", "program": "dft", "known_error": "In our tests on 11 semiconductors with no atom heavier than tellurium, r²SCAN's split-off energies were typically 5% under the measured ones (in Carrier and Wei, arXiv:cond-mat/0403409), while its gaps are usually too narrow, and its spin splittings have had only one test against measurement (Sakano et al., arXiv:1205.3005)."}, "notes": ["The bands, and so the gap, were made self-consistent with spin–orbit coupling, with no atom moved.", "Coordinates of k are in the reciprocal axes of the conventional cell.", "The remaining notes are on the crystal's structure and ground state.", "r²SCAN puts Cu's and Ag's filled d levels too high, so such a compound's gap is typically 0.8 to 1.5 eV too narrow, and can close."], "caution": "The crystal's structure or ground state is in some doubt; see the notes after the results.", "values": {"r²SCAN_gap_without_the_coupling_eV": 1.26, "r²SCAN_gap_with_the_coupling_eV": 1.21, "valence_top_at": "near k = (0.21, 0.19, 0.19)", "conduction_bottom_at": "Γ", "valence_spin_splitting_meV": 60, "conduction_spin_splitting_meV": 0, "conduction_spin_splitting_coefficient_α_eV_Å": "under 0.05"}, "structure": {"cell": {"a": 8.741}, "sites": [["Ag", "4a", -0.0093, -0.0093, -0.0093], ["Ag", "12b", 0.0256, 0.0976, 0.2919], ["Te", "4a", 0.6791, 0.6791, 0.6791], ["S", "4a", 0.3737, 0.3737, 0.3737], ["O", "4a", 0.2769, 0.2769, 0.2769], ["O", "12b", 0.0395, 0.5127, 0.7799]], "relaxed_in": "r²SCAN", "starting_structure": "a calculated one from the Materials Project"}, "ground_state": {"method": "r²SCAN", "program": "dft", "energy_above_hull_meV_per_atom": 0, "magnetic_order": "none"}, "notes_on_the_results": {"notes": ["Without the coupling, neither edge is a threefold level that lies clear of the other bands, so no split-off energy is given.", "Spins at the valence edge: the band's two branches lie 60 meV apart. The edge is a valley away from the k-points at which time reversal makes them meet, so it has no linear coefficient. Of such points the band comes nearest to the edge at X, 13 meV lower, near which its branches part by 2αk, with α of 0.17 eV Å along [1 0 0] and next to nothing across it.", "Spins at the conduction edge: the band's two branches lie within 1 meV of each other. Near Γ they have no splitting that is linear in k, or one with a coefficient under 0.05 eV Å. The fit gives about 0.021, which is too small to be resolved here.", "The remaining notes are on the crystal's structure and ground state.", "The crystal's relaxation moved far from the starting structure."]}, "run_times": {"this_property": ["r²SCAN+SOC single point with band energies (40 atoms, 3×3×3 k-mesh, with a search for the band edges over many further k-points): 4.2 min on 16 vCPUs (AMD EPYC)."]}}